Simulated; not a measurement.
{"formula": "LaAlO3", "space_group": "Imma", "property": "lattice thermal conductivity", "of": {"temperature_K": 300}, "method": {"name": "the phonons' Boltzmann equation with three-phonon, four-phonon and isotope scattering, and wave-like tunnelling between branches, on forces from r²SCAN", "program": "The DFT code, phono3py 4.13 and FourPhonon 1.3, with our own scripts for the force constants", "known_error": "In our test of r²SCAN near 300 K on 44 crystals that are bonded in three dimensions, it lay typically 13% above single crystals' measured values and 50% above polycrystals', and one in ten was off by a factor of 2."}, "notes": ["The crystal is taken as perfectly ordered, and any mixing of its elements on one kind of site, as in a solid solution, would usually lower the conductivity, and greatly if their masses differ widely.", "The conductivity is a mean over directions, for the perfect lattice as it is at 0 K, whether or not that survives to this temperature.", "The force constants were fitted to the forces in 128 randomly displaced supercells, with Born charges found by perturbation theory with r²SCAN.", "The strongest bonds set the cubic forces' share, which says little of a loosely held atom.", "The carriers' medians are weighted by the heat that each mode carries, and that of the free path needn't be the product of the other two. These medians follow whichever modes still carry the heat, so more scattering can raise them.", "Branches are counted from the lowest at each wavevector.", "The phonons' mesh has 810 wavevectors, and a listed mode's share of the heat is that of all its equivalent wavevectors together. The modes nearest Γ also stand for the longer waves that the mesh misses, so their shares, and those of the lowest frequencies, depend on the mesh.", "Tunnelling between branches is in the conductivity, and is left out of the shares of the heat and of the medians.", "The grains' walls are taken to scatter every phonon. The values by axis within one grain have the bulk crystal's tunnelling.", "An element's sites are numbered in the order in which the structure lists them.", "Wavevectors q are in the reciprocal axes of the conventional cell. After ≡ comes the shortest equivalent one.", "The remaining notes are on the crystal's structure and ground state.", "The gap in r²SCAN is typically 20 to 30% too narrow, by our tests."], "caution": "Some of these results are doubtful; see the notes after them.", "structure": {"cell": {"a": 5.36, "b": 7.572, "c": 5.374}, "sites": [["La", "4e", 0, 0.25, 0.4993], ["Al", "4a", 0, 0, 0], ["O", "4e", 0, 0.25, 0.9641], ["O", "8g", 0.25, 0.0183, 0.25]], "relaxed_in": "r²SCAN", "starting_structure": "a calculated one from the Materials Project"}, "values": {"conductivity_W_per_m_K": 10, "conductivity_by_axis_W_per_m_K": {"a": 11, "b": 9.3, "c": 10}, "isotopically_pure_conductivity_W_per_m_K": 10, "conductivity_in_100_nm_grains_W_per_m_K": 8.6, "conductivity_by_axis_within_one_100_nm_grain_W_per_m_K": {"a": 9.2, "b": 8.1, "c": 8.6}, "frequency_below_which_heat_is_carried_in_100_nm_grains_cm-1": {"50%": 234, "90%": 476}, "percent_of_heat_by_the_lowest_three_branches_in_100_nm_grains": 28, "lattice_thermal_diffusivity_mm2_per_s": 3.6, "isochoric_heat_capacity_MJ_per_m3_K": 2.85, "heat_carriers": {"median_free_path_nm": 4.4, "median_speed_km_per_s": 3.8, "median_lifetime_ps": 1.1, "percent_of_heat_capacity_that_carries_half_the_heat": 9.9}, "frequency_below_which_heat_is_carried_cm-1": {"50%": 189, "90%": 463}, "percent_of_heat_by_frequency_cm-1": {"0 to 100": 35, "100 to 200": 16, "200 to 300": 16, "300 to 400": 12, "400 to 500": 14, "500 to 600": 5, "over 600": 1}, "percent_of_heat_by_branch": {"1": 12, "2": 15, "3": 10, "4": 4, "5": 2, "6": 2, "7 to 30": 55}, "modes_that_carry_the_most_heat": [{"branch": 3, "at": "q = (0, 0, 1/9)", "equivalent_wavevectors": 2, "frequency_cm-1": 51, "speed_km_per_s": 7.0, "lifetime_ps": 30, "percent_of_heat": 2.5}, {"branch": 3, "at": "q = (1/9, 0, 0)", "equivalent_wavevectors": 2, "frequency_cm-1": 53, "speed_km_per_s": 7.4, "lifetime_ps": 22, "percent_of_heat": 2.0}, {"branch": 2, "at": "q = (0, 0, 1/9)", "equivalent_wavevectors": 2, "frequency_cm-1": 34, "speed_km_per_s": 4.7, "lifetime_ps": 47, "percent_of_heat": 1.7}, {"branch": 2, "at": "q = (0, 1/5, 0)", "equivalent_wavevectors": 2, "frequency_cm-1": 42, "speed_km_per_s": 4.4, "lifetime_ps": 28, "percent_of_heat": 1.2}, {"branch": 2, "at": "q = (1/9, 1/5, 0)", "equivalent_wavevectors": 4, "frequency_cm-1": 48, "speed_km_per_s": 4.0, "lifetime_ps": 21, "percent_of_heat": 1.2}, {"branch": 2, "at": "q = (1/9, 0, 1/9)", "equivalent_wavevectors": 4, "frequency_cm-1": 46, "speed_km_per_s": 4.2, "lifetime_ps": 21, "percent_of_heat": 1.1}, {"branch": 2, "at": "q = (1/9, 1/5, 1/9)", "equivalent_wavevectors": 8, "frequency_cm-1": 59, "speed_km_per_s": 3.8, "lifetime_ps": 13, "percent_of_heat": 1.1}, {"branch": 1, "at": "q = (1/9, 0, 1/9)", "equivalent_wavevectors": 4, "frequency_cm-1": 46, "speed_km_per_s": 4.3, "lifetime_ps": 20, "percent_of_heat": 1.1}], "heat_capacity_weighted_anharmonic_linewidth_percent_of_frequency": 2.1, "cubic_forces_at_classical_thermal_displacements_percent_of_harmonic": 11, "four_phonon_percent_of_heat_carrying_phonons_scattering": 10, "tunnelling_percent_of_conductivity": 8}, "measured": ["The measured thermal conductivity of the lattice is 11.5 W/(m K), near room temperature, by the heated-bar method, on a single crystal, for the crystal whose published structure has space group R-3c (Stanimirovic et al., Journal of Materials Research, 2001).", "Defects scatter too, so a real sample's value tends to lie below a perfect crystal's.", "Measured on LaAlO3 (R-3c): thermal conductivity 0.32 W/(cm K) (single crystal, substrate at superconducting YBCO bolometer operating temperature).", "Measured on LaAlO3 (R-3c): thermal conductivity 9 W/(m K) (295 K).", "Measured on LaAlO3 (R-3c): thermal conductivity 0.32 W/(cm K), or 32 W/(m K) (single crystal, substrate at superconducting YBCO bolometer operating temperature)."], "ground_state": {"method": "r²SCAN", "program": "dft", "energy_above_hull_meV_per_atom": 0, "magnetic_order": "none"}, "notes_on_the_results": {"notes": ["The conductivity would be 12% higher without four-phonon scattering, and 3% lower in the relaxation-time approximation.", "Our own correction for the longest sound waves, which phono3py's mesh samples poorly, gives 7% of the conductivity.", "Tunnelling isn't calculated again for the mean values without four-phonon scattering, with one isotope of each element and in grains, but is held at 0.78 W/(m K).", "By the fitted force constants, the lowest optical mode at Γ is 30 cm⁻¹, with 100% of its kinetic energy on O (100% on O2); and the lowest mode of the waves that double the cell, at the zone-boundary point q = (0, 0, 1) ≡ (0, 1, 0), is 79 cm⁻¹, moving the atoms mostly along a, with 71% of its kinetic energy on La and 29% on O (28% on O2). Under 40 cm⁻¹ the fit can be off by tens of cm⁻¹, and can hide a weak instability. But a separate calculation by frozen waves gave 16 cm⁻¹ for the lowest optical mode at Γ. So at least one of the two calculations is off there, and the conductivity may be too.", "In its harmonic spectrum, by frozen waves, a mode at Γ or on the zone's boundary is too soft, beside the calculation's noise, to be sure of its frequency or that it's real."]}, "run_times": {"this_property": ["Drawing of randomly displaced supercells: 1 s on 4 vCPUs (Intel Xeon).", "r²SCAN single point, 130 runs: from 11 s (30 atoms, 9 k-points) to 67 s (50 atoms, 2×2×2 k-mesh) on 4 vCPUs (AMD EPYC), summing to 59 min.", "r²SCAN single point, 2 runs (50 atoms, 12 k-points): 13 to 14 s each on 16 vCPUs (AMD EPYC).", "r²SCAN DFPT permittivity and Born charges with their ground state (10 atoms, 72 k-points, further k-points of its own for the field's response): 24 s on 4 vCPUs (AMD EPYC).", "phono3py and FourPhonon, phonon Boltzmann transport with three-phonon scattering and randomly sampled four-phonon processes, after a fit of force constants to given forces (10 atoms, 810 three-phonon q-points): 4.1 min on 16 vCPUs (AMD EPYC).", "Together these used 5.2 vCPU-hours."]}}